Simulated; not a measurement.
{"formula": "LaCeBr6", "space_group": "Amm2", "property": "electric field gradients and quadrupole couplings", "method": {"name": "r²SCAN+rVV10", "program": "dft", "known_error": "In our tests on 74 crystals, none a known magnet or with a U, 83 quadrupole couplings lay typically 10% from the measured ones, but small ones can be far off, and in four salts with nearly degenerate d orbitals Fe's Mössbauer splittings were mostly 1.6 to 3 times too large."}, "notes": ["The gradients are for atoms at rest. Vzz is the tensor's principal value of largest size. A coupling is the size of eQVzz/h, for the isotope's tabulated quadrupole moment Q (Stone, IAEA, INDC(NDS)-0833, 2021). A site's number counts its element's sites in the structure's order.", "Spin–orbit coupling is left out, which can move the gradients at and beside Ce. In our tests it moved some heavy elements' by next to nothing, and Bi's in Bi₂Se₃ by over half.", "The gradients are those of the magnetic state, whose order, uneven filling of the orbitals or slight distortion can give a site a gradient or an asymmetry that the structure's symmetry forbids. Where it makes a site's atoms differ, the largest is given. An NQR line leaves out the hyperfine field of that order, which would split it.", "The remaining notes are on the crystal's structure and ground state.", "r²SCAN leaves the 4f electron of trivalent Ce at the Fermi level, which can make an insulator a metal. A partly filled 4f shell has several states in r²SCAN, and a calculation can end in one that is up to 0.1 eV per atom above the lowest.", "r²SCAN+rVV10 can choose the wrong magnetic order, or give one to a crystal that really has none."], "caution": "The crystal's structure or ground state is in some doubt; see the notes after the results.", "values": {"sites": {"La": {"Vzz_1e21_V_per_m2": -6.3, "asymmetry": 0.52, "isotope": "139La", "quadrupole_coupling_size_MHz": 31.4, "highest_NQR_line_MHz": 6.53}, "Ce": {"Vzz_1e21_V_per_m2": null}, "Br1": {"Vzz_1e21_V_per_m2": -13.6, "asymmetry": 0.18, "Vzz_axis": "along a", "isotope": "79Br", "quadrupole_coupling_size_MHz": 101, "highest_NQR_line_MHz": 50.9}, "Br2": {"Vzz_1e21_V_per_m2": -13.9, "asymmetry": 0.07, "Vzz_axis": "along a", "isotope": "79Br", "quadrupole_coupling_size_MHz": 104, "highest_NQR_line_MHz": 51.8}, "Br3": {"Vzz_1e21_V_per_m2": -6.52, "asymmetry": 0.7, "Vzz_axis": "at 73° to its shortest bond (to La)", "isotope": "79Br", "quadrupole_coupling_size_MHz": 48.6, "highest_NQR_line_MHz": 26.2}, "Br4": {"Vzz_1e21_V_per_m2": -6.98, "asymmetry": 0.47, "Vzz_axis": "at 73° to its shortest bond (to Ce)", "isotope": "79Br", "quadrupole_coupling_size_MHz": 52.1, "highest_NQR_line_MHz": 27.0}}}, "structure": {"cell": {"a": 9.235, "b": 4.221, "c": 12.494}, "sites": [["La", "2a", 0, 0, 0], ["Ce", "2b", 0.5, 0, 0.4889], ["Br", "2a", 0, 0, 0.6671], ["Br", "2b", 0.5, 0, 0.8247], ["Br", "4c", 0.1872, 0, 0.3879], ["Br", "4c", 0.3153, 0, 0.1011]], "relaxed_in": "r²SCAN+rVV10", "starting_structure": "a calculated one from the Open Quantum Materials Database"}, "ground_state": {"method": "r²SCAN+rVV10", "program": "dft", "energy_above_hull_meV_per_atom": 10, "magnetic_order": "antiferromagnetic", "kind_of_order_is_decided_in_this_method": false}, "notes_on_the_results": {"notes": ["In 10²¹ V/m², Vzz comes out as −6.16 (asymmetry 0.41) at Ce. That isn't given as a value, since the f shell may be partly filled, and this calculation can't be relied on for which of its orbitals are filled.", "By Löwdin's projections, Br1's p orbital along the axis of Vzz holds 1.88 electrons, and the two across it 1.75 each on average; Br2's p orbital along the axis of Vzz holds 1.88 electrons, and the two across it 1.75 each on average; Br4's p orbital along the axis of Vzz holds 1.83 electrons, and the two across it 1.76 each on average. These counts move charge from anions to cations, so they compare only between sites with like neighbours, and to about 0.03 electron. In our tests an imbalance of under 0.2 electron followed the gradient poorly.", "The remaining notes are on the crystal's structure and ground state.", "The magnetic order is undecided, since the states that were compared may fill their orbitals differently.", "Beside the open 4f shell of trivalent Ce, the gap in r²SCAN+rVV10 usually opens at the 4f levels, and one of this size was typically a third of HSE06's in our tests."]}, "run_times": {"this_property": ["r²SCAN+rVV10 single point with electric field gradients (32 atoms, 60 k-points, spin-polarised): 12 min on 16 vCPUs (AMD EPYC).", "r²SCAN+rVV10 single point, with its SCF unconverged (32 atoms, 60 k-points, spin-polarised): 23 min on 16 vCPUs (Intel Xeon).", "r²SCAN+rVV10 single point (32 atoms, 60 k-points, spin-polarised): 9.0 min on 32 vCPUs (Intel Xeon).", "Together these used 14 vCPU-hours."]}}